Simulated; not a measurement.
{"property": "adsorption energy", "adsorbate": "C4F6", "adsorbate_name": "hexafluorobutadiene", "adsorbate_formula": "C4F6", "surface": "bare bixbyite Y₂O₃(111)", "series": ["Adsorption of the fluorocarbons on bare bixbyite Y₂O₃(111), changing the carbon frame", "Adsorption of C4F6 on bare oxides, changing the oxide", "Adsorption of C4F6 on bixbyite Y₂O₃(111), changing how the surface is ended"], "definition": "The energy of the slab with one adsorbate, less those of the relaxed clean slab and the free adsorbate, so that a negative one means binding. It has no zero-point, thermal or spin–orbit term.", "method": "Plane-wave PAW DFT, with a dipole correction and Gaussian smearing of 0.01 eV, extrapolated to none. r²SCAN+rVV10 relaxed the slabs at a cutoff of 570 eV with the Γ point. rev-vdW-DF2, RPBE-D3, HSE06-D3 and ωB97M-V are self-consistent single points on those structures, at 510 eV (570 for ωB97M-V). D3 is the dftd3 library's, with zero damping for RPBE and Becke–Johnson damping for HSE06. The free adsorbate is in a box, at Γ, relaxed from a conformer that the learned potential OrbMol chose. The DFT code's cutoffs are the middle of a smooth edge, and its single points have its search for lower electronic states. The slab's runs have no spin, and that with the adsorbate was tested for a magnetic state.", "slab": "The slab was cut from the bulk crystal, with 3 trilayers, of which the lowest is held. Its back is bare and relaxed. Its cell has 72 O and 48 Y, and one adsorbate on one side, which is 0.52 per nm².", "search": "The learned potential PET-MAD with D3 and another learned potential proposed poses from 240 starts and 64 further moves. DFT took a few steps in 11 trials, and went on to relax 2. The search was for the whole molecule, and didn't look for its reactions, whose products may lie much lower. Starts were put in contact, so a barrier may lie between the gas and a structure here.", "known_errors": "Against 25 measured energies of small molecules on bare MgO, TiO₂ and ZnO, r²SCAN+rVV10 passed our check. It missed them by 0.12 eV on average (20% of their mean), always binding too strongly, and changes between like cases by 0.08 eV (23%). The other methods' errors in the energies were 9% in rev-vdW-DF2, 17% in RPBE-D3, 24% in HSE06-D3 and 19% in ωB97M-V. None of those adsorbates had F, so this case counts as unchecked. In 76 adsorptions of molecules on silicon and, less often, its oxide and nitride, mostly weak ones, the mean differences from our values corrected to CCSD(T) were 8% (0.05 eV) for r²SCAN+rVV10, 10% for rev-vdW-DF2, 12% for ωB97M-V, 15% for RPBE-D3 and 17% for HSE06-D3. In 70 random cases, two searches that were at least as thorough as this one differed by over 0.05 eV in five (by up to 1.2 eV, or about 50%), and in a sixth only one of them found a minimum with the molecule whole. So a lower structure is missed in a few per cent or more. In 25 cases, 1.3 to 2 times the area moved the energy by 0.02 eV on average (1%), and 0.19 at most. In 27 cases on nine crystalline faces, a slab half as thick again moved it by 0.01 eV on average (1%) and 0.08 at most, but on rutile TiO₂(110) the thickness moved it by up to 0.3 eV (12%).", "adsorption_energy_eV": {"r²SCAN+rVV10": -2.97, "rev-vdW-DF2": -2.51, "RPBE-D3": -2.05, "HSE06-D3": -2.86, "ωB97M-V": -3.15}, "agreement": "The 5 functionals agree on the sign. They span 1.10 eV, or 37% of r²SCAN+rVV10's value.", "lower_product_from_another_start": {"about": "So in r²SCAN+rVV10 the whole adsorbate is at best metastable. The barrier to this wasn't calculated and may be high, and other products may lie lower.", "binding": "It is split into 2 × F (bonded to the surface's Y) and C4F4 (bonded to the surface's O and Y). Within the adsorbate 2 C–F bonds opened. Within the slab 1 Y–O bond opened.", "energy_from_the_same_zero_eV": {"r²SCAN+rVV10": -6.63, "rev-vdW-DF2": -6.1, "RPBE-D3": -5.64, "HSE06-D3": -6.37, "ωB97M-V": -6.71}}, "log10_of_the_desorption_rate_per_s": {"about": "Only an estimate, which takes the binding energy for the barrier. Its prefactor of 1e16 per second is assumed, and could be off by two or three powers of ten. Each 0.1 eV of error in the energy is about another, and r²SCAN+rVV10 mostly binds too strongly, so the true rate is probably higher, and may lie outside the range. A reaction may come first.", "150 °C": {"r²SCAN+rVV10": -19, "range_over_the_functionals": [-22, -8]}, "300 °C": {"r²SCAN+rVV10": -10, "range_over_the_functionals": [-12, -2]}}, "in_r²SCAN+rVV10": {"geometry": {"about": "A bond here is a distance within 0.4 Å of the sum of two covalent radii, or 0.3 Å with H.", "binding": "1 of its C is bonded to 1 O of the surface; 1 of its C is bonded to 1 Y of the surface; 2 of its F are each bonded to 1 Y of the surface.", "bonds_to_the_surface": {"adsorbate C (which had bonds to 1 C and 2 F) to surface O (which had bonds to 3 Y)": {"ang": [1.32], "bond_index_ICOBI": [1.15]}, "adsorbate C (which had bonds to 1 C and 2 F) to surface Y (which had bonds to 5 O)": {"ang": [2.57], "bond_index_ICOBI": [0.39]}, "adsorbate F (which had bonds to 1 C) to surface Y (which had bonds to 5 O)": {"ang": [2.4, 2.56], "bond_index_ICOBI": [0.21, 0.16]}}, "height_of_its_lowest_F_over_the_outermost_O_ang": 0.86, "its_most_changed_bonds_free_and_adsorbed_ang": {"C–C": [[1.333, 1.515], [1.333, 1.468], [1.437, 1.341]], "C–F": [[1.309, 1.49], [1.312, 1.441], [1.308, 1.392], [1.312, 1.388]]}, "largest_move_in_the_slab_but_for_H_ang": {"O": 0.31}, "shortest_distance_to_its_periodic_images_ang": 9.58}, "parts_of_the_energy_eV": {"straining_the_slab": 1.56, "straining_the_adsorbate": 4.78, "joining_the_two_in_those_shapes": -9.31}, "rVV10's_term_within_the_whole_eV": -0.45, "bader_charges_e": {"net_on_the_adsorbate's_atoms": -0.33, "at_its_closest_bonds_before_and_after": {"surface O (which had bonds to 3 Y)": [-1.44, -1.36], "adsorbate C (which had bonds to 1 C and 2 F)": [1.26, 1.84], "adsorbate F (which had bonds to 1 C)": [-0.66, -0.68], "surface Y (which had bonds to 5 O)": [2.18, 2.19]}}, "dipole_of_the_free_adsorbate_debye": 1.0, "shift_of_the_vacuum_level_on_adsorption_eV": 0.51, "structure": {"about": "In Å, from the slab's nearest atom, with z along the outward normal.", "cell_ang": [[14.966, 0.0, 0.0], [-7.483, 12.961, 0.0], [0.0, 0.0, 29.0]], "adsorbate": ["F -1.56 0.16 1.56", "C -0.22 -0.09 1.30", "F -0.04 -1.41 1.70", "C 0.56 0.77 2.26", "F 0.32 0.41 3.52", "C 1.32 1.86 2.06", "F 1.80 2.48 3.15", "C 1.59 2.46 0.75", "F 0.64 3.60 0.66", "F 2.82 3.20 0.87"], "nearest_atoms_of_the_slab": ["O 0.00 0.00 0.00", "Y -0.37 4.10 -1.46", "Y 3.73 4.33 -1.24", "Y 1.91 0.83 -1.21", "Y -0.04 -2.28 -1.09", "O 1.59 5.17 -1.74", "O -3.67 0.16 -0.67", "O 3.37 2.21 -2.01", "Y -1.79 0.98 -1.42", "O 0.21 2.00 -2.10", "O -2.16 2.99 -0.81", "O 1.72 -3.25 -0.29", "O -1.88 -3.19 -0.32", "O 5.70 3.36 -0.78", "O 3.78 -0.22 -0.65", "O 3.93 6.43 -0.76", "Y 5.36 1.19 -1.12"]}}, "orbital_levels_from_the_vacuum_eV": {"about": "A thin slab's edges differ from a thick crystal's, and may be those of either face. An empty level within 1.2 eV of the vacuum is left out.", "r²SCAN+rVV10": {"clean_slab_over_the_whole_zone": {"highest_filled": -5.7, "lowest_empty": -2.19}, "free_adsorbate": {"highest_filled": -6.39, "lowest_empty": -1.8}, "with_the_adsorbate_on_the_mesh": {"highest_filled": -6.21, "lowest_empty": -2.66, "shares_of_those_on_the_adsorbate": [0.01, 0.01]}}, "HSE06": {"clean_slab_over_the_whole_zone": {"highest_filled": -6.37, "lowest_empty": -1.99}, "free_adsorbate": {"highest_filled": -7.12, "lowest_empty": -1.49}, "with_the_adsorbate_on_the_mesh": {"highest_filled": -6.91, "lowest_empty": -2.49, "shares_of_those_on_the_adsorbate": [0.0, 0.0]}}}, "runs_below": "They are those on the slab with its adsorbate, and any that ran out of memory. The references' had like inputs, and are left out with their warnings. The first steps were stopped after six on purpose, which the DFT code can call a failure.", "run_times": ["relaxations with a learned potential, and not DFT (130 atoms): 39 s on one shared H100.", "search for poses with the learned potential PET-MAD-S 1.6.0 and D3 (130 atoms): 1,874 s on 16 vCPUs (AMD EPYC).", "r²SCAN+rVV10 first steps from several poses in the DFT code, 4 runs (130 atoms): 153 to 1,586 s each on 8 vCPUs (AMD EPYC, Intel Xeon).", "r²SCAN+rVV10 relaxation, 2 runs (130 atoms): 271 to 454 s each on 8 vCPUs (AMD EPYC, Intel Xeon).", "r²SCAN+rVV10 single point, 2 runs (130 atoms): 228 to 1,247 s each on 16 vCPUs (AMD EPYC, Intel Xeon).", "rev-vdW-DF2 and RPBE single points, 2 runs (130 atoms): 58 to 122 s each on 8 vCPUs (AMD EPYC, Intel Xeon).", "HSE06 single point, 2 runs (130 atoms): 1,375 to 2,136 s each on 8 vCPUs (Intel Xeon).", "run in the DFT code that needed more memory, 2 runs: 1,352 to 1,631 s each on 8 vCPUs (Intel Xeon).", "ωB97M-V single point, 2 runs (130 atoms): 1,656 to 1,922 s each on 16 vCPUs (AMD EPYC)."]}